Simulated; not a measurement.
{"formula": "La2Mg3Ni2Zn", "space_group": "Cm", "property": "optical response and colour of a metal", "method": {"name": "r²SCAN", "program": "dft", "known_error": "In our tests on 21 metals, its reflectance near 633 nm missed the measured one by 4 percentage points in the median, but by 19 to 28 in copper, TiN and AuAl₂, and in an earlier test by 38 in VN."}, "notes": ["The spectrum is that of independent particles, without local fields or spin–orbit coupling. The free electrons' damping isn't calculated, but taken as 0.1 eV. The transitions between bands are smeared by 0.1 eV, and their lifetimes, which would smooth peaks and dips, are left out.", "A reflectance is a flat surface's at normal incidence, and the colour is that of its mirror reflection in daylight. They and ε are means over polarisations. The film is free-standing and has that mean ε, and the sunlight is AM1.5G. The sphere is far smaller than the wavelength, and a value for a range is a mean over photon energy.", "r²SCAN misplaces the f levels of La, so the transitions from or to them are unreliable.", "The lowest plasmon is taken as the first energy at which ε₁ rises through zero with an ε₂ under 2, or under 5 if that zero is sharp. The strongest peak of energy loss can lie far higher. Over 8 eV ε₁ often grazes zero, so the plasmon can be many eV wide, and another zero could have counted. Its energy hasn't been tested against measurement."], "structure": {"cell": {"a": 9.958, "b": 4.24, "c": 8.023, "beta": 89.98}, "sites": [["La", "2a", 0, 0, 0], ["La", "2a", 0.109, 0, 0.477], ["Mg", "2a", 0.3894, 0, 0.2886], ["Mg", "2a", 0.3958, 0, 0.6847], ["Mg", "2a", 0.7094, 0, 0.796], ["Ni", "2a", 0.2653, 0, 0.9965], ["Ni", "2a", 0.8314, 0, 0.4787], ["Zn", "2a", 0.7118, 0, 0.1822]], "relaxed_in": "r²SCAN", "starting_structure": "a calculated one from the Open Quantum Materials Database"}, "values": {"unscreened_plasma_energy_of_free_electrons_eV": 3.22, "least_unscreened_plasma_energy_over_polarisations_eV": 2.34, "polarisation_of_plasmon_and_onset": "in the direction in which the crystal conducts best", "lowest_plasmon_eV": 11.87, "interband_onset_eV": null, "reflectance_percent": {"450 nm": 60, "550 nm": 61, "633 nm": 60, "650 nm": 59}, "permittivity_at_633_nm": {"ε1": -3.2, "ε2": 27}, "interband_ε2": {"0.5 eV": 59, "0.75 eV": 42, "1 eV": 31, "1.25 eV": 25, "1.5 eV": 24, "2 eV": 26, "3 eV": 11, "5 eV": 4.5}, "plasmonic_quality_−ε1/ε2_at_633_nm": 0.12, "colour_CIELAB": {"L*": 82, "a*": -1, "b*": 1, "C*": 1}, "sunlight_absorbed_by_an_opaque_piece_percent": 39, "daylight_through_a_10_nm_film_percent": 20, "width_of_hyperbolic_range_eV": 0.0, "absorption_of_a_small_sphere_in_water_um2_per_um3": {"400 to 700 nm": 16, "700 to 1350 nm": 5.3}, "mean_interband_ε2_from_800_to_2500_nm": 34}, "ground_state": {"method": "r²SCAN", "program": "dft", "energy_above_hull_meV_per_atom": 6, "magnetic_order": "none"}, "notes_on_the_results": {"notes": ["The free electrons' plasma energy is 3.22 eV (4.1 along b, 2.9 at 9° from c and 2.3 nearly perpendicular to the bc plane). The plasmon is given for light polarised in the direction in which the crystal conducts best. With the transitions between bands, the lowest plasmon lies at 11.87 eV, where that polarisation's ε₁ rises through zero and ε₂, with the free electrons' part, is 0.50.", "For light polarised in the direction in which the crystal conducts best, the ε₂ of the transitions between bands is already over 1 at 0.3 eV, the lowest energy that is looked at, so no onset is given. A clear window, in which it stays under 1 just above the plasmon, is looked for only where the plasmon lies under 5 eV.", "At 633 nm, by axis, ε is −5.7 + 21i along b, −4.7 + 36i at 4° from a and 1.0 + 23i nearly perpendicular to the ab plane. Depending on the polarisation, the reflectance runs from 55 to 65%, a contrast of 10 points.", "The absorption of a small sphere of it in water has no strong, clear peak between 0.5 and 5 eV, but rises to 112 μm² per μm³ by 5 eV. The sphere's plasmon needs ε₁ near −3.5 and a small ε₂.", "From 0.31 eV to 1.99 eV, ε₁ is negative for one polarisation and positive for another. But to count as hyperbolic it has to be larger in size than ε₂ in both, and no such range is 0.05 eV wide. Within that stretch it comes nearest at 1.13 eV, where ε is −11 + 29i along b and 12 + 31i at 3° from a."]}, "run_times": {"this_property": ["r²SCAN single point with independent-particle optics (8 atoms, 360 k-points, 83 empty bands, k·p interpolation between the k-points): 54 min on 4 vCPUs (AMD EPYC)."]}}